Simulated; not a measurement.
{"formula": "Mg3MnTe4", "space_group": "Pmn2_1", "property": "piezoelectric response", "method": {"name": "r²SCAN+rVV10, from the Berry phases and stresses of strained cells, the Born charges and the vibrations at Γ, at 0 K, with those charges from Berry phases, and with the electronic permittivity in HSE06, in its magnetic order and averaged over that order's domains", "program": "dft", "known_error": "In our tests of r²SCAN on three crystals like wurtzite, d₃₃ was 2 to 20% from the measured one, and a soft crystal's coefficients, or those whose electrons' and atoms' parts largely cancel, can be much further off; none of those tests was on a magnet."}, "notes": ["The coefficients are the independent ones of one structural domain, in Voigt's notation, with x along a and y in the plane of a and b. e is for a held strain, and d for a free crystal. Both change sign in the inverted crystal.", "The values leave out spin–orbit coupling.", "The remaining notes are on the crystal's structure and ground state.", "Without a U, the gap in r²SCAN+rVV10 of a compound with moments on an open d shell can be several times too narrow.", "With spin–orbit coupling a gap in r²SCAN+rVV10 is usually too narrow, so it needn't be nearer the real one than the gap without.", "r²SCAN+rVV10 can choose the wrong magnetic order, or give one to a crystal that really has none."], "caution": "Some of these results are doubtful; see the notes after them.", "structure": {"cell": {"a": 9.067, "b": 7.847, "c": 7.399}, "sites": [["Mg", "2a", 0, 0.1649, 0], ["Mg", "4b", 0.2496, 0.3327, 0.4995], ["Mn", "2a", 0, 0.8326, 0.4994], ["Te", "2a", 0, 0.161, 0.6224], ["Te", "2a", 0, 0.8318, 0.1298], ["Te", "4b", 0.2468, 0.6688, 0.622]], "relaxed_in": "r²SCAN+rVV10", "starting_structure": "a calculated one from the Alexandria database"}, "values": {"largest_longitudinal_e_C_per_m2": 0.23, "largest_longitudinal_d_pC_per_N": 6.6, "largest_shear_d_pC_per_N": 9.7, "size_of_hydrostatic_d_pC_per_N": 0.2, "largest_longitudinal_g_mV_m_per_N": 92.9, "largest_thickness_coupling_k2_percent": 1.2, "largest_shear_thickness_coupling_k2_percent": 2.2, "largest_clamped_film_e31f_C_per_m2": 0.22, "largest_harvesting_figure_GPa": 0.7, "e_C_per_m2": {"e15": 0.09, "e24": 0.09, "e31": 0.12, "e32": 0.12, "e33": -0.23}, "d_pC_per_N": {"d15": 8.9, "d24": 8.8, "d31": 3.4, "d32": 3.4, "d33": -6.6}, "elastic_constants_GPa": {"C11": 57.1, "C12": 33.2, "C13": 28.3, "C22": 57.1, "C23": 28.3, "C33": 63.8, "C44": 10.5, "C55": 10.6, "C66": 12.0}}, "ground_state": {"method": "r²SCAN+rVV10", "program": "dft", "energy_above_hull_meV_per_atom": 14, "magnetic_order": "antiferromagnetic"}, "notes_on_the_results": {"notes": ["Those differ slightly, which adds to the error of any difference between the runs, and can by itself fail a check.", "Perturbation theory here doesn't take r²SCAN with spin, so the electronic permittivity, on which k² and g rest in part, is HSE06's. The field's k-mesh was a little too coarse. So HSE06's response is corrected by half of the change that PBEsol+U shows from that mesh to a converged one, since HSE06's electronic permittivity changed by about that share in our tests. Uncorrected, the mean electronic permittivity is 5.14. In our tests HSE06's electronic permittivity was 5% below the measured one in MnO, and 7 to 25% below PBEsol+U's in four oxides.", "The longitudinal e is largest in size along c, at −0.23 C/m². Of that, +0.50 comes from the electrons with the atoms held, and −0.73 from the atoms' shifts, to which the vibration at 236 cm⁻¹ (84% Mg and 16% Te, by kinetic energy) gives −0.48.", "A plate's most nearly longitudinal thickness vibration has a coupling k² of up to 1.2%, with the plate's normal along c. Along it, the static permittivity with the cell held is 7.7, and the stiffness against stretching is 64 GPa. A shear thickness vibration's k² is up to 2.2%, with the normal along (x, y, z) = (0.53, 0.00, 0.85). Its motion is along (x, y, z) = (0.89, 0.00, −0.45), with an e of 0.15 C/m² in size and a stiffness at zero field of 14.7 GPa. The static permittivity along that normal is 7.6.", "In a film that its substrate holds in the plane, the transverse coefficient e₃₁,f, which is the charge on its faces for a stretch in the plane, is up to 0.22 C/m² in size, with the film's normal along c. With that normal, e₃₁,f is +0.22 C/m² for any stretch in the plane. Of the +0.22, −0.47 comes from the electrons with the atoms held, and +0.69 from the atoms' shifts, to which the vibration at 236 cm⁻¹ (84% Mg and 16% Te, by kinetic energy) gives +0.51. The harvesting figure e₃₁,f²/ε is up to 0.70 GPa, with the normal along c, where the film's relative permittivity is 7.8.", "In size, the largest longitudinal d is 6.6 pC/N, along c. The largest voltage coefficient g of a plate with electrodes on its faces, which is d over the free crystal's permittivity, both along its normal, is 92.9 mV m/N, along c. The largest shear coefficient of any cut is 9.7 pC/N in size, with the field along (x, y, z) = (0.50, 0.00, 0.86), and the shear in a plane that contains the field. The hydrostatic coefficient, which is the polarisation that an equal pressure on all sides gives, is 0.2 pC/N in size. For a field along the polar axis, in whichever sense gives the larger result, the least of the three principal strain coefficients is −3.4 pC/N.", "A run warned that its k-mesh is coarse for the Berry phase, since the states at two neighbouring points overlap by only 0.76. So e and the figures that follow from it may be off, by an amount that we haven't tested.", "For comparison, the crystal was relaxed again and calculated wholly in PBEsol, with a U of 3.9 eV on Mn, without dispersion forces. Its volume there is 0.6% larger. Its gap on the k-mesh is then 2.32 eV. That gives a largest longitudinal e of 0.23 C/m² and d of 7.7 pC/N. That relaxation, and any run in PBEsol with phonons or Berry phases, count in this record's times, but not in its values.", "The remaining notes are on the crystal's structure and ground state.", "The ground state's band edges weren't searched for again with spin–orbit coupling, so its gap with that may be too wide."]}, "run_times": {"this_property": ["r²SCAN+rVV10 finite-difference Γ-point phonons with their ground state (32 atoms, 16 k-points, spin-polarised): 33 min on 16 vCPUs (Intel Xeon).", "r²SCAN+rVV10 single point with Berry-phase polarisation, 58 runs (32 atoms, 36 k-points, spin-polarised): 35 s to 5.9 min each on 16 vCPUs, summing to 2.2 h.", "HSE06 single point (32 atoms, 9 k-points, spin-polarised): 3.0 min on 16 vCPUs (Intel Xeon).", "HSE06 DFPT permittivity and Born charges with their ground state (32 atoms, 9 k-points, spin-polarised): 4.4 h on 32 vCPUs (Intel Xeon).", "PBEsol+U single point, 3 runs (32 atoms, spin-polarised): from 15 s (12 k-points) to 33 s (40 k-points) on 16 vCPUs (Intel Xeon), summing to 79 s.", "PBEsol+U single point with band energies, 4 runs (32 atoms, spin-polarised): from 42 s (40 k-points, bands at 5 k-points) to 2.3 min (45 k-points, bands at 56 k-points) on 16 vCPUs (Intel Xeon), summing to 5.9 min.", "PBEsol+U DFPT permittivity and Born charges with their ground state (32 atoms, 9 k-points, spin-polarised): 40 min on 16 vCPUs (Intel Xeon).", "PBEsol+U DFPT permittivity and Born charges with their ground state (32 atoms, 16 k-points, further k-points of its own for the field's response, spin-polarised): 3.5 min on 16 vCPUs (Intel Xeon).", "PBEsol+U relaxation (32 atoms, 12 k-points, spin-polarised, 4 steps): 50 s on 16 vCPUs (Intel Xeon).", "PBEsol+U DFPT Γ-point phonons, permittivity and Born charges with their ground state (32 atoms, 16 k-points, further k-points of its own for the field's response, spin-polarised): 21 min on 16 vCPUs (Intel Xeon).", "PBEsol+U single point with Berry-phase polarisation, 9 runs (32 atoms, 16 k-points, spin-polarised): 22 to 46 s each on 16 vCPUs (Intel Xeon), summing to 4.1 min.", "Together these used 207 vCPU-hours."]}}